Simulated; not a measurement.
{"formula": "Ca2Ge", "space_group": "Pnma", "property": "relaxed structure and ground state", "method": {"name": "PBE", "program": "dft", "in_general": "The crystal is relaxed with density functional theory in a plane-wave PAW code, using PBE, a GGA functional, with spin. DFT starts from a learned potential's guess (PET-MAD or PET-OMat) where that lies near the starting structure, and from the starting structure too where the guess goes far. A few collinear magnetic orders are tried wherever a moment survives, and the relaxation keeps the starting symmetry unless such an order lowers it. All this is at 0 K, for perfectly ordered crystals, without zero-point energy, spin–orbit coupling, a Hubbard U or long-range dispersion forces.", "caveats": ["This is the usual orthorhombic Ca₂Ge. A hexagonal structure has also been reported, whose bonds are implausible."]}, "values": {"volume_Å3_per_atom": 28.2, "density_g_per_cm3": 3.0, "formation_energy_eV_per_atom": -0.621, "band_gap_eV": 0.31, "least_direct_gap_eV": 0.31, "magnetic_order": "none"}, "structure": {"cell": {"a": 7.671, "b": 4.856, "c": 9.084}, "sites": [["Ca", "4c", 0.0193, 0.25, 0.1772], ["Ca", "4c", 0.1535, 0.25, 0.5745], ["Ge", "4c", 0.2525, 0.25, 0.8952]], "relaxed_in": "PBE", "starting_structure": "a calculated one from the Materials Project", "before_relaxation": {"space_group": "Pnma", "cell": {"a": 7.649, "b": 4.851, "c": 9.014}, "sites": [["Ca", "4c", 0.0182, 0.25, 0.1783], ["Ca", "4c", 0.1544, 0.25, 0.5762], ["Ge", "4c", 0.2535, 0.25, 0.8978]]}}, "notes_on_the_results": {"notes": ["Relaxed Ca₂Ge: space group Pnma, 12 atoms in the primitive cell, 28.20 Å³ per atom, 3.00 g/cm³", "Neighbours: Ca1 has 5 Ge (1 at 3.12, 2 at 3.27 and 2 at 3.59 Å) and 6 Ca at 3.57 to 3.75 Å. Ca2 has 4 Ge (3 at 3.01 and 1 at 3.09 Å) and 8 Ca at 3.57 to 3.75 Å. Ge has 9 Ca at 3.01 to 3.59 Å.", "Formation energy: −0.621 eV per atom, from fcc Ca (space group Fm-3m) and Ge (space group Fd-3m).", "Magnetism: no moments survive from a start with parallel spins.", "Band gap (PBE): 0.31 eV, direct, at Γ."]}, "run_times": {"this_calculation": ["PBE single point, 4 runs (12 atoms): from 8 s (54 k-points, light settings) to 16 s (45 k-points, spin-polarised) on 4 vCPUs (Intel Xeon), summing to 52 s.", "PBE relaxation (12 atoms, 60 k-points, 5 steps): 16 s on 4 vCPUs (Intel Xeon).", "PBE single point with band energies (12 atoms, 72 k-points, bands at 87 k-points): 12 s on 16 vCPUs (Intel Xeon).", "PBE single point with band energies (12 atoms, 72 k-points, bands at 4 k-points): 11 s on 4 vCPUs (Intel Xeon).", "Together these used 8.5 vCPU-minutes."]}}